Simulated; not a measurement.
{"formula": "RbSnGeCl5", "space_group": "C2/c", "property": "Bader charges", "method": {"name": "r²SCAN+rVV10, with Bader's analysis of the density", "program": "our DFT code", "known_error": "In our tests on over 100 crystals, our DFT code's and VASP's mean charges of an element differed by 0.01 e in the median, and by about 0.3 e at most, in perchlorates, where our DFT code's match a calculation with all the electrons."}, "notes": ["Sites are numbered by element in the order of the structure's list, and are given only where an element's atoms differ by 0.05 e or more.", "A Bader charge is not an oxidation state: in a salt it's usually smaller, and in an alloy it also counts how the atoms share the space.", "Our own script averages the atoms' charges, and gives any maximum of the density on a bond between two like atoms of a non-metal or metalloid to those atoms.", "The values leave out spin–orbit coupling.", "The remaining notes are on the crystal's structure and ground state.", "The gap of a halide in r²SCAN+rVV10 is typically 25 to 35% too narrow, by our tests."], "values": {"mean_charges_e": {"Rb": 0.88, "Sn": 1.35, "Ge": 1.17, "Cl": -0.68}, "charges_of_unlike_sites_e": {"Cl1": -0.71, "Cl2": -0.65, "Cl3": -0.7}, "mean_basin_volumes_Å3": {"Rb": 27.9, "Sn": 22.7, "Ge": 18.9, "Cl": 33.3}}, "structure": {"cell": {"a": 10.068, "b": 11.134, "c": 9.807, "beta": 113.67}, "sites": [["Rb", "4e", 0, 0.0885, 0.25], ["Sn", "4c", 0.25, 0.25, 0], ["Ge", "4e", 0, 0.4939, 0.25], ["Cl", "4e", 0, 0.7973, 0.25], ["Cl", "8f", 0.0262, 0.3458, 0.0868], ["Cl", "8f", 0.216, 0.0131, 0.0878]], "relaxed_in": "r²SCAN+rVV10", "starting_structure": "a calculated one from the Alexandria database"}, "ground_state": {"method": "r²SCAN+rVV10", "program": "our DFT code", "energy_above_hull_meV_per_atom": 95, "magnetic_order": "none"}, "notes_on_the_results": {"notes": ["The basins leave out 6% of the cell, where the density is under 0.001 electrons per bohr³."]}, "run_times": {"this_property": ["Our DFT code, r²SCAN+rVV10 single point with Bader charges (16 atoms, 96 k-points): 24 s on 16 vCPUs (Intel Xeon)."]}}